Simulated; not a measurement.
{"formula": "MgPdIr2O6", "space_group": "Cmmm", "property": "relaxed structure and formation energy", "method": {"name": "r²SCAN", "program": "Our DFT code, and our DFT code for spin–orbit coupling, in r²SCAN's locally collinear form", "known_error": "On oxides and halides in our tests, it missed measured formation enthalpies by 0.07 eV per atom and volumes by 1% on average. Its competing phases and elements may have used any of our builds. Put on one zero, their energies agreed within 0.13 meV per atom in nine of ten, but about one magnetic run in fifty ended in another state."}, "notes": ["A learned potential took the relaxation's first steps, and DFT finished it. No distortion of lower symmetry was looked for, except any that an order of spins or orbitals brings, so the crystal may be unstable against one.", "The values with spin–orbit coupling rest on a further run, with no atom moved and the spins started along c. All the others leave it out. In our tests on six compounds, our DFT code and VASP differed by 0.01 eV per atom on average in the coupling's effect on the formation energy.", "The hull is built from a list of measured and predicted phases of these elements, in the same method. Most of those were relaxed by a learned potential and then loosely by DFT, which in a few left the potential's cell as it was.", "In our tests the cohesive energies of 22 transition metals missed by 0.4 eV per atom on average, and a compound carries its elements' errors in proportion.", "The states at the Fermi level are averaged over about 0.1 eV.", "A label such as O1 counts that element's sites, in the structure's order.", "The formation energy is relative to hcp Mg, fcc Pd (ferromagnetic in r²SCAN, unlike the real metal; the moments lower that metal by about 10 meV per Pd atom), fcc Ir and O₂ molecules.", "Our list of phases has no other structure of this formula, so none was compared.", "Without a U, r²SCAN can turn an insulating oxide or halide with moments into a metal.", "The magnetic orders were compared without spin–orbit coupling, which is strong on Ir, and can change which is lowest.", "r²SCAN can give a metal moments that are too large, or that the real one lacks, and can choose the wrong order."], "values": {"formation_energy_eV_per_atom": -1.19, "energy_above_hull_meV_per_atom": 91, "cohesive_energy_eV_per_atom": 4.9, "band_gap_eV": 0.0, "states_at_fermi_level_per_eV_per_atom": 0.41, "unenhanced_sommerfeld_coefficient_mJ_per_K2_per_mol_of_atoms": 0.97, "density_g_per_cm3": 9.09, "volume_Å3_per_atom": 11.16, "magnetic_order": "ferromagnetic", "kind_of_order_is_decided_in_this_method": true, "net_moment_μB_per_formula_unit": 1.68, "formation_energy_with_spin_orbit_eV_per_atom": -1.213, "band_gap_with_spin_orbit_eV": 0.0, "states_at_fermi_level_with_spin_orbit_per_eV_per_atom": 0.51, "dimensions_of_bonding": 3, "is_polar": false, "nearest_neighbours_Å": {"Pd–O": 1.96, "Ir–O": 2.0, "Mg–O": 2.19}, "neighbours": {"Mg": "8 O (4 at 2.19 and 4 at 2.46 Å) [distorted MgO₈ cube]", "Pd": "4 O at 1.96 Å [PdO₄ square, angles 84 to 96°]", "Ir": "6 O (4 at 2.00 and 2 at 2.02 Å) [IrO₆ octahedron, angles 74 to 106°]", "O1": "2 Ir at 2.02 Å and 2 Mg at 2.19 Å", "O2": "1 Pd at 1.96 Å, 2 Ir at 2.00 Å and 1 Mg at 2.46 Å"}, "shortest_distances_of_other_pairs_Å": {"Mg–Mg": 3.18, "Pd–Pd": 3.18, "Ir–Ir": 3.18, "Mg–Ir": 3.44, "Pd–Ir": 3.44, "Mg–Pd": 3.54}, "lowest_mixture_of_other_formulas": [{"formula": "IrO2", "space_group": "P4_2/mnm", "share_of_atoms": 0.6, "formation_energy_eV_per_atom": -0.949, "structure_is_from": "the Materials Project"}, {"formula": "MgO", "space_group": "Fm-3m", "share_of_atoms": 0.2, "formation_energy_eV_per_atom": -2.973, "structure_is_from": "the Materials Project"}, {"formula": "PdO", "space_group": "P4_2/mmc", "share_of_atoms": 0.2, "formation_energy_eV_per_atom": -0.586, "structure_is_from": "the Materials Project"}], "energy_above_that_mixture_meV_per_atom": 91}, "structure": {"cell": {"a": 7.082, "b": 9.921, "c": 3.177}, "sites": [["Mg", "2a", 0, 0, 0], ["Pd", "2b", 0.5, 0, 0], ["Ir", "4f", 0.25, 0.25, 0.5], ["O", "4j", 0, 0.1515, 0.5], ["O", "8p", 0.2057, 0.3674, 0]], "relaxed_in": "r²SCAN", "before_relaxation": {"source": "a calculated one from the Open Quantum Materials Database", "space_group": "Cmmm", "cell": {"a": 7.109, "b": 9.912, "c": 3.187}, "sites": [["Mg", "2a", 0, 0, 0], ["Pd", "2b", 0.5, 0, 0], ["Ir", "4f", 0.25, 0.25, 0.5], ["O", "4j", 0, 0.1505, 0.5], ["O", "8p", 0.2093, 0.3689, 0]]}}, "notes_on_the_results": {"notes": ["Through its 8 O, Mg shares edges with 2 Mg, 2 Pd and 8 Ir. Through its 4 O, Pd shares edges with 2 Mg, and corners with 8 Ir. Through its 6 O, Ir shares edges with 4 Mg and 2 Ir, and corners with 4 Pd and 2 Ir (Ir–O–Ir 122°).", "Spin–orbit coupling takes its largest spin moment from 0.43 to 0.29 μB.", "The run with the coupling was started afresh, and also from larger moments. The starts ended within 0.1 meV per atom of each other, and the first is given.", "With spin–orbit coupling, Ir's spin density can point many ways within each atom, and r²SCAN has no unique form for that. The run with it takes the locally collinear form, which follows the spin's direction at each point. The gap and Ir's spin can depend strongly on that choice, and on the code. The projected form, which is our DFT code's default and takes only the spin along one axis, tends to give narrower gaps, and the multicollinear form wider ones. None is known to be the most accurate. We haven't tested this form's energies or densities of states against another code."]}, "run_times": {"relaxation_and_ground_state": ["The learned potential PET-MAD, first guess at the structure, which DFT may not use (10 atoms): 12 s on 4 vCPUs (Intel Xeon).", "Our DFT code, r²SCAN single point, 6 runs (10 atoms): from 8 s (256 k-points, light settings) to 15 s (256 k-points, spin-polarised, light settings) on 4 vCPUs (AMD EPYC), summing to 67 s.", "Our DFT code, r²SCAN single point, 10 runs (spin-polarised): from 6 s (20 atoms, 128 k-points, light settings) to 38 s (20 atoms, 384 k-points) on 16 vCPUs (AMD EPYC), summing to 2.3 min.", "Our DFT code, r²SCAN relaxation, 2 runs (spin-polarised): 15 s (10 atoms, 336 k-points, 6 steps) and 45 s (20 atoms, 384 k-points, 5 steps) on 16 vCPUs (AMD EPYC).", "Our DFT code, r²SCAN single point with band energies, 2 runs (10 atoms, 768 k-points, spin-polarised): 11 s (bands at 11 k-points) and 21 s (bands at 335 k-points) on 16 vCPUs (AMD EPYC).", "Our DFT code, r²SCAN single point (10 atoms, 150 k-points, with the density of states on a finer mesh, spin-polarised): 65 s on 4 vCPUs (Intel Xeon).", "Our DFT code, r²SCAN+SOC single point, 2 runs (10 atoms, 150 k-points, with the density of states on a finer mesh): 2.3 to 9.1 min each on 4 vCPUs (Intel Xeon).", "Together these used 1.9 vCPU-hours."]}}